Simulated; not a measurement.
{"formula": "Sc3Ru3Ga2B", "space_group": "P-62m", "property": "relaxed structure and formation energy", "method": {"name": "r²SCAN", "program": "dft", "known_error": "On alloys and other crystals with few anions or none in our tests, it missed measured formation enthalpies by 0.05 eV per atom and volumes by 1.5% on average. Its competing phases and elements may have used any of our builds. Put on one zero, their energies agreed within 0.13 meV per atom in nine of ten, but about one magnetic run in fifty ended in another state."}, "notes": ["A learned potential took the relaxation's first steps, and DFT finished it. No distortion of lower symmetry was looked for, except any that an order of spins or orbitals brings, so the crystal may be unstable against one.", "The hull is built from a list of measured and predicted phases of these elements, in the same method. Most of those were relaxed by a learned potential and then loosely by DFT, which in a few left the potential's cell as it was.", "In our tests the cohesive energies of 22 transition metals missed by 0.4 eV per atom on average, and a compound carries its elements' errors in proportion.", "The states at the Fermi level are averaged over about 0.1 eV.", "Our list of phases has no other structure of this formula, so none was compared."], "values": {"formation_energy_eV_per_atom": -0.702, "energy_above_hull_meV_per_atom": 0, "cohesive_energy_eV_per_atom": 5.46, "band_gap_eV": 0.0, "states_at_fermi_level_per_eV_per_atom": 0.38, "unenhanced_sommerfeld_coefficient_mJ_per_K2_per_mol_of_atoms": 0.9, "density_g_per_cm3": 7.25, "volume_Å3_per_atom": 14.98, "magnetic_order": "none", "dimensions_of_bonding": 3, "is_polar": false, "nearest_neighbours_Å": {"Ru–B": 2.31, "Sc–B": 2.54, "Ru–Ga": 2.71}, "neighbours": {"Sc": "1 B at 2.54 Å, 4 Ga at 2.74 Å, 6 Ru (4 at 2.75 and 2 at 3.20 Å) and 2 Sc at 3.22 Å", "Ru": "2 B at 2.31 Å (88° apart), 2 Ga at 2.71 Å, 6 Sc (4 at 2.75 and 2 at 3.20 Å) and 4 Ru (2 at 2.86 and 2 at 3.22 Å)", "Ga": "3 Ru at 2.71 Å, 6 Sc at 2.74 Å and 2 Ga at 3.22 Å", "B": "6 Ru at 2.31 Å and 3 Sc at 2.54 Å [BRu₆Sc₃ tricapped trigonal prism]"}, "lowest_mixture_of_other_formulas": [{"formula": "ScRuGa", "space_group": "P-62m", "share_of_atoms": 0.583, "formation_energy_eV_per_atom": -0.665, "structure_is_by_analogy": true}, {"formula": "Sc2Ru5B4", "space_group": "Pbam", "share_of_atoms": 0.183, "formation_energy_eV_per_atom": -0.683, "structure_is_from": "the Materials Project"}, {"formula": "Sc3Ru2Ga", "space_group": "P4/mmm", "share_of_atoms": 0.167, "formation_energy_eV_per_atom": -0.678, "structure_is_from": "OQMD"}, {"formula": "ScB2", "space_group": "P6/mmm", "share_of_atoms": 0.067, "formation_energy_eV_per_atom": -0.903, "structure_is_from": "the Materials Project"}], "energy_above_that_mixture_meV_per_atom": -16}, "structure": {"cell": {"a": 6.957, "c": 3.217}, "sites": [["Sc", "3f", 0.3655, 0, 0], ["Ru", "3g", 0.7624, 0, 0.5], ["Ga", "2d", "1/3", "2/3", 0.5], ["B", "1a", 0, 0, 0]], "relaxed_in": "r²SCAN", "before_relaxation": {"source": "a calculated one from the Alexandria database", "space_group": "P-62m", "cell": {"a": 7.002, "c": 3.236}, "sites": [["Sc", "3f", 0.3647, 0, 0], ["Ru", "3g", 0.7624, 0, 0.5], ["Ga", "2d", "1/3", "2/3", 0.5], ["B", "1a", 0, 0, 0]]}}, "notes_on_the_results": {"notes": ["The formation energy is relative to hcp Sc (ferromagnetic in r²SCAN, unlike the real metal; the moments lower that metal by about 40 meV per Sc atom), hcp Ru, α-Ga and α-rhombohedral B.", "The relaxed crystal is itself among the listed phases, one from Alexandria.", "No lower state came from starting with parallel spins."]}, "run_times": {"relaxation_and_ground_state": ["The learned potential PET-MAD, first guess at the structure, which DFT may not use (9 atoms): 11 s on 4 vCPUs (AMD EPYC).", "r²SCAN single point, 5 runs (9 atoms): from 11 s (112 k-points, spin-polarised) to 19 s (275 k-points, spin-polarised, light settings) on 4 vCPUs (AMD EPYC), summing to 68 s.", "r²SCAN relaxation (9 atoms, 324 k-points, 8 steps): 35 s on 4 vCPUs (AMD EPYC).", "r²SCAN single point with band energies (9 atoms, 432 k-points, bands at 162 k-points): 12 s on 16 vCPUs (AMD EPYC).", "Together these used 11 vCPU-minutes."]}}